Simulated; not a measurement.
{"formula": "PrIr2Ge2", "space_group": "P4/nmm", "property": "Mössbauer parameters", "of": {"nucleus": "193Ir"}, "method": {"name": "r²SCAN", "program": "our DFT code", "known_error": "These runs use's own PAW data, which differ from the ground state's."}, "notes": ["Spin–orbit coupling is left out, which can move the gradients at and beside Ir. In our tests it moved some heavy elements' by next to nothing, and Bi's in Bi₂Se₃ by over half.", "The remaining notes are on the crystal's structure and ground state.", "Pr is calculated as trivalent, with its 4f electrons held in the core, so their moment and levels are left out. Its PAW file is pslibrary's, regenerated with an added f projector that was set by agreement with VASP.", "The ground state's values with spin–orbit coupling are our DFT code's without it, plus the changes that VASP finds in r²SCAN, since our DFT code can't add it with our PAW files that hold 4f electrons in the core."], "values": {"sites": {"Ir1": {"isomer_shift_mm_per_s": -0.54, "quadrupole_splitting_mm_per_s": 0.96, "Vzz_1e21_V_per_m2": 6.24, "asymmetry": 0, "Vzz_axis": "along c"}, "Ir2": {"isomer_shift_mm_per_s": 0.74, "quadrupole_splitting_mm_per_s": -0.57, "Vzz_1e21_V_per_m2": -3.68, "asymmetry": 0, "Vzz_axis": "along c (towards a neighbouring Ge)"}}, "mean_isomer_shift_mm_per_s": 0.1}, "structure": {"origin_choice": 2, "cell": {"a": 4.277, "c": 10.078}, "sites": [["Pr", "2c", 0.25, 0.25, 0.2552], ["Ir", "2a", 0.75, 0.25, 0], ["Ir", "2c", 0.25, 0.25, 0.6258], ["Ge", "2b", 0.75, 0.25, 0.5], ["Ge", "2c", 0.25, 0.25, 0.8693]], "relaxed_in": "r²SCAN", "starting_structure": "a calculated one from the Materials Project"}, "ground_state": {"method": "r²SCAN", "program": "our DFT code", "energy_above_hull_meV_per_atom": 0, "magnetic_order_without_4f_moments": "none"}, "notes_on_the_results": {"notes": ["The parameters are for atoms at rest. Velocities are for the γ ray of 73 keV. The splitting has the sign of eQVzz, for the ground level's tabulated quadrupole moment Q of +751 mb (Stone, IAEA, INDC(NDS)-0833, 2021). A site's number counts its element's sites in the structure's order.", "By Löwdin's projections in our DFT code, Ir1's d orbitals hold 8.09 electrons, and dxy + dx²−y² − (dxz + dyz)/2 − dz² is −0.21, with z along the axis of Vzz; Ir2's d orbitals hold 8.13 electrons, and dxy + dx²−y² − (dxz + dyz)/2 − dz² is −0.05, with z along the axis of Vzz. These counts move charge from anions to cations, so they compare only between sites with like neighbours, and to about 0.03 electron. A positive imbalance makes Vzz more positive, but uneven p orbitals, which aren't counted, often outweigh it.", "The isomer shift is against Ir metal, from the density at the nucleus by a straight line that is fitted to the measured shifts of 7 sites. So few sites make the known error itself unsure, and five of them are complex ions, which we calculated in salts of our own choice. Any hyperfine field from the 4f moments of Pr is left out."]}, "run_times": {"this_property": ["Our DFT code, r²SCAN single point with electric field gradients (10 atoms, 2,250 k-points): 2.3 min on 4 vCPUs (Intel Xeon).", "Our DFT code, r²SCAN single point with electric field gradients on a coarser k-mesh as a check (10 atoms, 1,024 k-points): 27 s on 4 vCPUs (Intel Xeon).", "Our DFT code, r²SCAN single point (10 atoms, 486 k-points): 27 s on 4 vCPUs (AMD EPYC).", "Together these used 13 vCPU-minutes."]}}